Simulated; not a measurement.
{"material": "amorphous Zr₈₀Hf₂₀ oxide", "nominal_atomic_percent": {"Hf": 6.67, "O": 66.67, "Zr": 26.67}, "how_its_cells_were_made": "The learned potential PET-MAD-S 1.6 cooled 6 melts of about 102 atoms (starting temperature 3300 to 4200 K) at 74 to 93 K/ps, with its pressure corrected to DFT's, to 45% of their starting temperature, and then to 300 K in a few ps. VASP, in r²SCAN+rVV10 without spin, then relaxed each glass's atoms and volume at 0 K. Springs kept the hot anions from pairing. So fast a quench leaves more disorder than a real glass has, and the composition may really crystallise or unmix.", "cell": "Number 6 of 6. One cell's values scatter about the glass's.", "atoms_in_the_cell": {"Hf": 7, "O": 68, "Zr": 27}, "structure": {"method": "A learned potential's quench, last relaxed in r²SCAN+rVV10 by our DFT code.", "cubic_cell_side_angstrom": 10.941, "positions_angstrom": {"Hf": [[5.55, 5.11, 8.38], [6.64, 7.22, 2.11], [3.39, 7.49, 7.75], [6.41, 10.91, 3.6], [7.03, 8.09, 9.2], [4.12, 10.26, 9.53], [6.05, 2.09, 7.2]], "O": [[0.35, 5.95, 9.54], [9.18, 3.29, 2.23], [3.59, 9.51, 7.61], [7.24, 5.22, 2.03], [0.1, 2.85, 4.51], [6.95, 9.31, 2.38], [7.25, 9.11, 7.25], [5.44, 4.84, 10.38], [5.17, 3.46, 2.64], [9.03, 3.85, 9.54], [0.03, 8.86, 3.56], [7.22, 0.96, 1.88], [10.2, 8.64, 6.52], [1.94, 10.73, 2.88], [5.63, 7.34, 3.9], [1.96, 10.13, 5.44], [3.62, 5.49, 7.84], [3.14, 2.64, 0.61], [9.42, 3.31, 6.88], [1.73, 6.71, 4.64], [1.89, 3.76, 8.98], [3.82, 8.11, 9.72], [7.94, 1.25, 6.69], [8.13, 4.1, 4.38], [10.27, 0.69, 2.95], [0.34, 5.17, 2.63], [4.63, 0.8, 3.04], [0.4, 3.28, 0.5], [8.59, 7.32, 2.93], [7.45, 6.81, 5.73], [2.5, 1.75, 5.87], [3.09, 4.88, 2.97], [4.95, 0.54, 7.83], [3.23, 4.36, 5.33], [2.94, 9.79, 0.59], [2.69, 0.69, 9.26], [10.28, 0.54, 5.6], [1.01, 4.4, 6.63], [9.94, 9.47, 1.13], [6.99, 7.29, 0.15], [0.66, 9.07, 9.48], [9.77, 5.93, 7.53], [9.48, 5.65, 0.77], [0.68, 0.5, 0.38], [5.55, 7.25, 7.85], [10.11, 5.59, 4.85], [7.02, 3.05, 0.49], [6.74, 4.13, 6.99], [4.68, 6.53, 1.64], [4.8, 0.65, 0.15], [2.85, 8.14, 2.63], [5.0, 1.84, 5.5], [4.64, 3.23, 8.11], [8.97, 0.98, 10.68], [3.96, 7.5, 5.78], [9.03, 8.44, 9.35], [2.31, 2.18, 3.15], [6.24, 9.87, 9.85], [7.38, 5.95, 8.97], [1.13, 7.5, 0.86], [1.46, 7.53, 7.24], [10.94, 2.17, 8.83], [2.67, 5.54, 0.25], [6.97, 1.89, 9.05], [5.3, 10.01, 5.14], [7.39, 1.67, 4.17], [9.46, 10.9, 8.34], [8.09, 10.0, 4.61]], "Zr": [[8.94, 1.97, 8.53], [2.85, 3.61, 7.2], [3.8, 0.04, 6.2], [9.26, 5.34, 2.96], [8.83, 10.15, 6.56], [9.04, 9.26, 2.94], [3.65, 6.71, 3.76], [1.63, 2.1, 10.09], [4.15, 4.41, 1.01], [3.28, 0.77, 1.62], [5.96, 8.09, 5.87], [3.86, 2.9, 4.09], [7.77, 4.97, 10.76], [9.17, 2.21, 5.12], [1.06, 9.38, 1.72], [0.95, 8.41, 5.38], [8.42, 5.22, 6.2], [10.12, 10.12, 10.09], [10.84, 4.3, 8.34], [6.74, 0.99, 10.86], [0.57, 5.4, 0.62], [1.03, 0.93, 4.4], [7.16, 3.03, 2.58], [10.7, 7.55, 8.41], [10.12, 1.78, 1.28], [1.07, 4.76, 4.54], [3.17, 7.54, 0.63]]}}, "density": {"method": "The volume that VASP's r²SCAN+rVV10 gave after the learned potential's quench.", "known_error": "It was 4% from the measured density (root mean square) in 45 oxide glasses and dense films.", "g_per_cm3": 6.09}, "thermal_conductivity": {"method": "Calculated by the harmonic theory of Allen and Feldman, in r²SCAN+rVV10 without spin, by our plane-wave PAW DFT code. That relaxed the cell's atoms again at its volume, to 0.003 eV/Å, and found its force constants by perturbation theory, at 500 eV and Γ. They were interpolated to 4×4×4 wavevectors, with the long-ranged forces of the Born charges. A mode's diffusivity sums its couplings to the others by the heat flux, and we gave that sum's delta function a Gaussian's standard deviation of 1.1 meV, which is four spacings of the lower half of the modes. The modes have Bose–Einstein statistics, and the structure is frozen at every temperature. Anharmonicity, the long free paths of sound waves, any electrons' heat and a film's interfaces are left out.", "known_error": "It usually reads low, and it failed its check on films. For about 55 bulk oxide glasses at room temperature, it gave a median 0.8 of the measured value, and 0.65 to 1.1 for eight in ten. About a quarter of those were measured as diffusivities, which we multiplied by our own heat capacities. For 19 oxide and nitride films the median was 0.8 too, but that range was 0.5 to 1.6, and it predicted the changes between one laboratory's films no better than assuming none. In–Zn and In–Ga–Zn oxides read 0.45 to 0.75, and no oxide of Hf or Zr could be checked. Other temperatures are nearly unchecked, and the cold values can be much lower still, as Si₃N₄'s was at 100 K.", "at_300_k_w_per_m_k": 1.01, "along_x_y_and_z_at_300_k_w_per_m_k": [1.01, 0.966, 1.04], "by_temperature_w_per_m_k": {"100 K": 0.492, "150 K": 0.695, "200 K": 0.839, "250 K": 0.938, "300 K": 1.01, "400 K": 1.09, "500 K": 1.14, "600 K": 1.16}}, "dielectric_response": {"method": "Perturbation theory in r²SCAN+rVV10 by our DFT code, on a shifted 2×2×2 mesh, with the ions' part from the harmonic modes at Γ. One soft mode can dominate that part in a cell.", "known_error": "These weren't themselves checked against measurements. In 356 oxide cells both constants were a median 2% above those of a method in VASP, whose static constant erred by about 25% against measured oxides. That one was 1.6 to 1.8 times too high for five of nine films with much La or Zr, and only 0.4 to 0.6 of the four highest measured constants, those of Nb₂O₅, SrTa₂O₆, LaLuO₃ and a bismuth borate.", "electronic_dielectric_constant": 4.55, "static_dielectric_constant": 24.3, "mean_born_charges_e": {"Hf": 5.28, "O": -2.61, "Zr": 5.2}}, "run_times": ["r²SCAN+rVV10 relaxation, perturbation theory with a field and Allen–Feldman sums in our DFT code (102 atoms): 674 s on 16 vCPUs (AMD EPYC)."]}